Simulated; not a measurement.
{"step": "cyclo[CH2CH2CH2CH2CH]* → cyclo[CH2CH2CH2CHCH]* + H*", "face": "Ti₅Si₃(0001)", "about": "Part of a network of reactions for the thermal atomic layer deposition of Ti5Si3 on itself. The slab was cut from the crystal at rev-vdW-DF2's lattice (a = 7.444, c = 5.105 Å), and is 7.7 Å thick, with its lowest 53% of atoms held and Si and Ti outermost. In rev-vdW-DF2 it had the lowest surface energy of 13 endings of 3 low-index faces that aren't polar, each in its smallest cell, at chemical potentials midway between those of the film's equilibria with its two neighbouring solids. It's a magnet in rev-vdW-DF2, with up to 0.3 μB on an atom, and the learned potentials that proposed its structures take no spin. In rev-vdW-DF2's tests of this slab with Cl, CO and an adatom, a finer k-mesh than the energies' moved an energy of adsorption by up to 0.005 eV (0.2%), and more held layers by 0.08 eV (3.8%), where the percentages are of those energies' mean size. The moments lie in the slab's held underside, and the calculated crystal has none. They vary by a few μB a cell with the method and the k-mesh, at little cost in energy. r²SCAN+rVV10 would make the clean slab a stronger magnet, and 10 meV an atom lower than without spin, but that state isn't used.", "method": "Plane-wave PAW DFT in our DFT code. rev-vdW-DF2 made the structures and vibrations, from starts that learned potentials proposed, and r²SCAN+rVV10, optB88-vdW and RPBE are single points on those structures. optB88-vdW is close kin to rev-vdW-DF2, so their agreement shows little, and RPBE has no dispersion, so it binds large fragments too weakly. A star marks what is adsorbed. Each fragment is alone in its cell on a clean face, where a film that grows is crowded and rough. Energies are electronic, with no zero-point energy unless they say so. The slab is Ti54Si36, with its lowest 48 atoms held, in a cell of 1.44 nm² by 25 Å, with a dipole correction. Its k-mesh is 2×2 shifted for structures and 3×3 shifted for energies, which are extrapolated from a Gaussian smearing of 0.2 eV. Each energy had a search for lower electronic states. rev-vdW-DF2's also tested for a magnet, and the other methods have spin only where it found one. Wavenumbers are with the slab held still, so by the reduced mass the stretch of a bond to one of its atoms is too low, by up to about half where that atom is much the lighter. Reactants and products are each at their lowest found, and apart, from runs that aren't among those timed here. Atoms count as bonded within 1.22 times the sum of their covalent radii plus 0.1 Å, and hollows of different stacking aren't told apart.", "search": "The learned potential PET-MAD began 18 scans and 40 guesses with the bonds half made, and refined the lowest, which it also tried at 24 other places. Another learned potential climbed from 32 copies of the lowest tops. DFT tried 3 of the lowest paths, and a lower one may exist. Moves between sites and conformers are taken to be faster than the step. One calculator jumped between all these structures, which is the likely cause of any warning on its trajectory's energy.", "known_errors": ["Against 15 barriers of small molecules on Ru, Rh, Ir and NiAl, derived from measurements (three are those of functionals that match molecular beams, one of them RPBE), the mean absolute error was 0.41 eV (46% of the mean size) in rev-vdW-DF2, 0.50 (55%) in r²SCAN+rVV10, 0.35 (39%) in optB88-vdW and 0.16 (18%) in RPBE. On average rev-vdW-DF2 put the 7 from the gas 0.56 eV (77%) too low, the 5 splittings on the surface 0.29 eV (31%) too low and the 3 recombinations 0.28 eV (22%) too high. In rev-vdW-DF2, 29 differences between them of over 0.2 eV (0.87 on average) were 58% off, and 86% had the right sign. So rev-vdW-DF2 missed our pass mark (0.2 eV and 25%, with differences under 50% off and 85% right in sign). RPBE met it. Trends between faces are barely tested. No measured case had a halogen, a precursor or a large ligand, or was on Mo or a silicide.", "A random 162 steps were searched again on PET-MAD alone, about three times as hard and from another seed. In rev-vdW-DF2 its top was over 0.1 eV lower (about 14% of a typical barrier) in 24, and that much higher in 11. Only 10 of the lower ones were converged saddles that lead to the products, and those were at most 0.5 eV lower.", "As a test of the program alone, VASP made r²SCAN+rVV10 single points on the same structures for 1099 steps of smaller fragments without spin. Its barriers differed from our DFT code's by a mean 0.004 eV (0.6% of their mean size), and by at most 0.03."], "outcome": "The top is a saddle that was converged on DFT's forces, with a negative curvature along its mode. DFT relaxations from its two sides gave the structures before and after it. Those could stop at 0.05 eV/Å, so either may be a shelf and no true minimum.", "top_above_the_reactants_eV": {"rev-vdW-DF2": 0.86, "r²SCAN+rVV10": 0.9, "optB88-vdW": 0.91, "RPBE": 0.98, "range": "0.12 eV, 13% of their mean size (0.05 eV without RPBE)"}, "reaction_energy_eV": {"rev-vdW-DF2": -0.69, "r²SCAN+rVV10": -0.75, "optB88-vdW": -0.69, "RPBE": -0.56, "range": "0.19 eV, 28% of their mean size (0.06 eV without RPBE)", "signs": "agree"}, "rates": {"about": "By transition-state theory, at kT/h over the highest in free energy of the top and the two sides, with no tunnelling, diffusion or count of equivalent paths. Where two fragments meet, a constant is per site, and is to be multiplied by both coverages. The adsorbate's atoms vibrate harmonically on a rigid slab, with imaginary modes and those under 50 cm⁻¹ raised to that, which understates the entropy of what is loosely bound.", "°C": [200, 300, 400], "forward": {"rev-vdW-DF2_zero_point_change_to_the_top_eV": -0.19, "rev-vdW-DF2_prefactor_over_the_top_at_300_°C_per_s": "4.4e+12", "log10_rate_constant_per_s": {"rev-vdW-DF2": [5.5, 6.8, 7.7], "r²SCAN+rVV10": [5.0, 6.4, 7.4], "optB88-vdW": [4.9, 6.3, 7.3], "RPBE": [4.2, 5.7, 6.8], "range": [1.3, 1.1, 0.9], "range_without_RPBE": [0.6, 0.5, 0.4]}}, "backward": {"rev-vdW-DF2_zero_point_change_to_the_top_eV": -0.03, "rev-vdW-DF2_prefactor_over_the_top_at_300_°C_per_s": "5.1e+12", "log10_rate_constant_per_s": {"rev-vdW-DF2": [-3.5, -0.7, 1.4], "r²SCAN+rVV10": [-4.7, -1.6, 0.6], "optB88-vdW": [-4.1, -1.1, 1.0], "RPBE": [-3.5, -0.6, 1.4], "range": [1.2, 1.0, 0.8], "range_without_RPBE": [1.2, 0.9, 0.8]}}}, "in_rev-vdW-DF2": {"apart": {"cyclo[CH2CH2CH2CH2CH]*": "C to 3 Ti; H to 1 Ti (×3); C to 1 Ti (×2)", "cyclo[CH2CH2CH2CHCH]*": "C to 3 Ti; H to 1 Ti (×2); C to 1 Ti (×2)", "H*": "H to 3 Ti"}, "along_the_path": {"before": {"eV_against_the_top_on_the_structures_mesh": -0.86, "parting_C3–H4_Å": 1.14, "bonded": "C to 3 Ti; H to 1 Ti (×3); C to 1 Ti (×2)"}, "top": {"eV_against_the_top_on_the_structures_mesh": 0.0, "parting_C3–H4_Å": 1.74, "bonded": "C to 3 Ti; H to 1 Ti (×2); C to 1 Ti (×2); H to 1 Si and 1 Ti"}, "after": {"eV_against_the_top_on_the_structures_mesh": -0.31, "parting_C3–H4_Å": 2.65, "bonded": "C to 3 Ti; H to 1 Ti (×2); C to 1 Ti (×2); H to 1 Si and 2 Ti"}}, "at_the_top": {"bonds_to_the_slab_Å": {"C1–Ti(s)": [2.38, 2.42, 2.46], "H2–Ti(s)": [2.08], "C3–Ti(s)": [2.17], "H4–Si(s)": [1.74], "H4–Ti(s)": [1.82], "C12–Ti(s)": [2.51], "H14–Ti(s)": [2.01]}, "own_bonds_Å": {"C1–C3": 1.51, "C3–C6": 1.52, "C6–C9": 1.53, "C1–C12": 1.56, "C9–C12": 1.54}, "bader_charge_e": -1.09, "bader_charges_e": {"C1": -0.48, "C3": -0.25, "C6": 0.06, "C9": 0.04, "C12": -0.03}, "work_function_eV": {"clean": 4.54, "with_it": 4.04}, "d_band_centre_of_the_bonded_atoms_when_clean_eV": 0.95, "moment_of_the_cell_μB": {"clean": 2.07, "with_it": 0.35}, "largest_move_of_a_slab_atom_Å": 0.19, "wavenumbers_cm-1": "547i 97 107 161 205 262 305 370 495 565 631 655 771 800 823 854 888 911 988 1003 1036 1091 1095 1151 1186 1205 1231 1269 1289 1297 1434 1445 1499 1512 2576 2592 2907 2934 2955 2965 2966 3001", "structure_Å": "C1 0.00 0.00 1.52; H2 -0.89 0.65 1.78; C3 1.25 0.64 2.09; H4 2.38 -0.25 1.12; H5 1.22 1.74 2.18; C6 1.71 -0.10 3.33; H7 2.80 -0.08 3.47; H8 1.26 0.37 4.22; C9 1.16 -1.53 3.14; H10 1.87 -2.15 2.58; H11 0.96 -2.04 4.09; C12 -0.13 -1.34 2.31; H13 -1.03 -1.28 2.94; H14 -0.34 -2.30 1.74; Ti(s) -0.04 -1.73 -0.16; Ti(s) -1.52 0.89 -0.19; Ti(s) 1.56 0.86 -0.05; Si(s) 2.57 -1.45 -0.13"}}, "doubts": ["Some of these results are doubtful; see the notes after them."], "notes_on_the_results": {"doubts": ["cyclo[CH2CH2CH2CH2CH]* has no spin in r²SCAN+rVV10, which would make the slab a stronger magnet. Its energy includes rev-vdW-DF2's change with spin less the clean slab's, of -0.03 eV.", "cyclo[CH2CH2CH2CH2CH]* had the program's warning on its electronic state: changed order, unconfirmed state.", "cyclo[CH2CH2CH2CHCH]* has no spin in r²SCAN+rVV10, which would make the slab a stronger magnet. Its energy includes rev-vdW-DF2's change with spin less the clean slab's, of -0.02 eV.", "cyclo[CH2CH2CH2CHCH]* had the program's warning on its electronic state: unconfirmed state.", "H* has no spin in r²SCAN+rVV10, which would make the slab a stronger magnet. Its energy includes rev-vdW-DF2's change with spin less the clean slab's, of -0.03 eV.", "H* had the program's warning on its electronic state: changed order, unconfirmed state.", "The top has no spin in r²SCAN+rVV10, which would make the slab a stronger magnet. Its energy includes rev-vdW-DF2's change with spin less the clean slab's, of -0.02 eV.", "The top had the program's warning on its electronic state: unconfirmed state."]}, "run_times": ["a search for a fragment's poses with the learned potential PET-MAD (104 atoms): 1,273 s on 16 vCPUs (Intel Xeon).", "a search for a step's saddles with the learned potential PET-MAD (104 atoms): 1,135 s on 16 vCPUs (AMD EPYC).", "rev-vdW-DF2 search for a saddle and its ends in our DFT code, with the learned potential PET-MAD choosing the steps (104 atoms): 2,233 s on 16 vCPUs (AMD EPYC).", "rev-vdW-DF2 relaxation of a slab in our DFT code (90 atoms): 360 s on 16 vCPUs (AMD EPYC).", "rev-vdW-DF2 single point on a slab in our DFT code, with a search for lower electronic states, 4 runs (90 to 104 atoms): 38 to 9,352 s each on 16 vCPUs (AMD EPYC, Intel Xeon).", "r²SCAN+rVV10 single point on a slab in our DFT code, with a search for lower electronic states, 2 runs (90 to 104 atoms): 334 to 337 s each on 16 vCPUs (Intel Xeon).", "optB88-vdW single point on a slab in our DFT code, with a search for lower electronic states (90 atoms): 889 s on 16 vCPUs (AMD EPYC).", "RPBE single point on a slab in our DFT code, with a search for lower electronic states (90 atoms): 1,175 s on 16 vCPUs (AMD EPYC).", "searches for saddles and their ends with a learned potential, and not DFT (104 atoms): 22 s on one shared H100.", "rev-vdW-DF2 single point on a slab in our DFT code, with a search for lower electronic states (104 atoms): 1,285 s on 32 vCPUs (AMD EPYC).", "optB88-vdW single point on a slab in our DFT code, with a search for lower electronic states (104 atoms): 1,625 s on 32 vCPUs (Intel Xeon).", "RPBE single point on a slab in our DFT code, with a search for lower electronic states (104 atoms): 502 s on 32 vCPUs (AMD EPYC).", "rev-vdW-DF2 force constants of an adsorbate by finite differences in our DFT code, 3 runs (104 atoms): 1,218 to 1,548 s each on 16 vCPUs (AMD EPYC)."]}